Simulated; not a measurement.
{"material": "Ti₂Pd₃ on BP(110)", "family": "metallic compounds on III–V and II–VI semiconductors", "design": {"semiconductor": "BP", "face": "(110)", "contact": "Ti2Pd3"}, "name": "Ti₂Pd₃ on BP(110)", "semiconductor": "BP", "semiconductor_face": "(110)", "contact": "Ti2Pd3", "contact_structure": "relaxed from COD 1522188", "contact_space_group": "Cmcm", "spin": "none, so any magnetic order is left out", "terminating_element": null, "segregated_element": null, "method": "Periodic cells of alternating semiconductor and contact, each with two interfaces and its own orientation of the contact, which takes the strain. The learned potential PET-MAD chose each cell's endings and arrangement. Our DFT code then relaxed all but the semiconductor's middle in r²SCAN (PAW, 480 eV). A barrier joins r²SCAN's Fermi level to the bulk's HSE06 band edges through the electrostatic potential in that middle, with spin–orbit coupling in the valence edge. It and the interface energy are means of the cell's two interfaces. The interface energy is against the bulk semiconductor and the strained contact, whose strain energy is the learned potential's, at the chemical potentials given, which are in the middle of any range that is left free, and against the pure element for any added atoms. That with no reservoir has each cell at the potentials that favour it least, of those that the two crystals allow. A relaxation has settled once its forces are under 0.12 eV/Å and the next step promises under 0.03 eV, or once they are under 0.35 eV/Å and two steps have gained under 0.03 eV.", "check_against_measurements": {"summary": "This method failed its comparison with measurements on such contacts. Against 47 published barriers of cleanly laid contacts on III–V crystals, nearly all pure metals and two on an antimony-covered face, it was 0.30 eV off (root mean square), and 0.19 eV too low on average. The difference between two contacts on one crystal was 0.22 eV off, which is worse than the 0.17 eV of predicting none, though the difference between two semiconductors under one metal did beat that. These compounds, the ordered alloys and interface energies are unchecked. So these values are this method's, and aren't known to be a real contact's.", "properties": {}}, "notes": ["with one cell, the barrier is that of the arrangement found, and another search could give a different one", "every interface is clean and at 0 K; the search lets the outer 3 to 4 Å of each crystal mix, which for a reactive metal can take up most or all of the contact, as that may be only 11 Å thick", "the search is short and can miss the lowest arrangement, and the barriers have no image lowering or band bending", "the k-mesh is shifted to leave out the zone's centre, so states at a band's very edge aren't sampled; a negative barrier means that the Fermi level lies in the band, and its size is rough", "VASP supplied the band edges' small steps from the k-mesh to the true extrema, and the spin–orbit shift"], "electron_barrier_eV": 1.25, "hole_barrier_eV": 0.7, "hse06_band_gap_eV": 1.95, "interface_energy_J_per_m2": 1.31, "interface_energy_with_no_reservoir_J_per_m2": 1.31, "values_are": "means over the cells", "cells_without_a_result": 0, "barrier_standard_error_eV": 0.14, "barrier_standard_error_is": "from the 0.14 eV by which such a contact's cells usually scatter", "chemical_potentials_against_the_elements_eV": {"B": -0.48, "P": -0.48, "Ti": -0.79, "Pd": -0.52}, "cells": [{"contact_face": "(001)", "contact_strains_percent": [6.6, 1.6], "area_angstrom2": 72.6, "formula": "B60P60Pd36Ti24", "electron_barrier_eV": 1.25, "hole_barrier_eV": 0.7, "interface_energy_J_per_m2": 1.31, "k_mesh": [4, 4, 1], "largest_force_eV_per_angstrom": 0.041, "relaxation_settled": true, "thickest_mixed_layer_angstrom": 0.0, "contact_atoms": 60, "contact_atoms_over_3.6_angstrom_from_the_semiconductors": 40, "structure_from_the_learned_potential": {"lattice_angstrom": [[-6.409, 4.532, 0.0], [-3.205, -9.064, 0.0], [0.881, 4.933, 32.792]], "species": ["Pd", "Ti", "Ti", "Ti", "Pd", "Pd", "Pd", "Pd", "Ti", "Pd", "Pd", "Ti", "Ti", "Pd", "Pd", "Pd", "Ti", "Pd", "Ti", "Pd", "B", "P", "B", "B", "P", "P", "B", "B", "P", "P", "P", "P", "P", "P", "B", "B", "P", "B", "B", "B", "B", "P", "B", "P", "B", "P", "B", "P", "B", "P", "B", "P", "B", "P", "B", "P", "B", "P", "B", "P", "B", "P", "B", "P", "B", "P", "B", "P", "B", "P", "B", "P", "B", "P", "B", "P", "B", "P", "B", "P", "B", "P", "B", "P", "B", "P", "B", "P", "B", "P", "B", "P", "B", "P", "B", "P", "B", "P", "B", "P", "B", "P", "B", "P", "B", "P", "B", "P", "B", "P", "B", "P", "B", "P", "B", "P", "B", "P", "B", "P", "B", "B", "B", "B", "P", "B", "P", "P", "P", "P", "P", "P", "B", "B", "P", "P", "B", "B", "P", "B", "Pd", "Ti", "Pd", "Ti", "Pd", "Pd", "Pd", "Ti", "Ti", "Pd", "Pd", "Ti", "Pd", "Pd", "Ti", "Ti", "Pd", "Pd", "Ti", "Pd", "Ti", "Ti", "Ti", "Ti", "Pd", "Pd", "Pd", "Pd", "Pd", "Pd", "Pd", "Pd", "Ti", "Ti", "Ti", "Ti", "Pd", "Pd", "Pd", "Pd"], "cartesian_positions_angstrom": [[-1.491, -0.83, -13.018], [-3.949, -2.762, -13.118], [-7.202, 0.815, -13.155], [-5.506, -7.259, -13.036], [-3.087, -5.295, -13.017], [-5.102, 2.832, -13.097], [-4.391, 0.036, -13.133], [-6.729, -1.771, -13.054], [-8.817, -3.681, -12.928], [-5.964, -4.591, -12.931], [-2.25, -3.169, -11.059], [-3.212, -0.572, -10.97], [-6.409, 2.827, -10.919], [-4.266, -8.012, -10.859], [-5.204, -2.616, -10.872], [-3.793, 1.97, -10.833], [-8.084, -1.418, -10.837], [-5.973, 0.207, -10.8], [-4.751, -5.17, -10.703], [-7.613, -4.012, -10.591], [-4.806, -6.824, -8.859], [-6.421, -5.626, -8.85], [-7.973, -2.363, -8.821], [-1.605, -2.218, -8.842], [-3.19, -5.729, -8.831], [-6.383, -1.149, -8.847], [-4.828, 2.313, -8.799], [-4.775, -2.236, -8.75], [-6.423, 3.433, -8.699], [-3.195, -1.13, -8.666], [-1.594, -3.416, -7.292], [-4.824, -7.909, -7.238], [-4.818, 1.134, -7.249], [-4.793, -3.437, -7.241], [-3.181, -4.55, -7.232], [-6.412, 0.002, -7.229], [-7.991, -3.405, -7.206], [-6.397, -4.532, -7.188], [-3.211, -9.014, -7.156], [-3.209, 0.038, -7.146], [-4.8, -2.275, -5.62], [-6.412, -5.667, -5.606], [-4.816, 2.266, -5.619], [-6.403, -1.129, -5.622], [-1.605, -2.277, -5.635], [-3.195, -5.66, -5.613], [-4.804, -6.782, -5.612], [-3.203, -1.132, -5.592], [-8.003, -2.259, -5.605], [-6.418, 3.401, -5.596], [-3.205, 0.0, -4.006], [-4.807, -3.399, -4.006], [-6.409, -4.532, -4.006], [-4.807, 1.133, -4.006], [0.0, 0.0, -4.006], [-1.602, -3.399, -4.006], [-3.205, -4.532, -4.006], [-1.602, 1.133, -4.006], [-6.409, 0.0, -4.006], [-8.012, -3.399, -4.006], [-4.807, -6.798, -2.403], [-3.205, -1.133, -2.403], [-4.807, -2.266, -2.403], [-6.409, -5.665, -2.403], [-8.012, -2.266, -2.403], [-6.409, 3.399, -2.403], [-1.602, -2.266, -2.403], [-3.205, -5.665, -2.403], [-4.807, 2.266, -2.403], [-6.409, -1.133, -2.403], [-3.205, -4.532, -0.801], [-1.602, 1.133, -0.801], [-3.205, 0.0, -0.801], [-4.807, -3.399, -0.801], [-6.409, 0.0, -0.801], [-8.012, -3.399, -0.801], [0.0, 0.0, -0.801], [-1.602, -3.399, -0.801], [-6.409, -4.532, -0.801], [-4.807, 1.133, -0.801], [-1.602, -2.266, 0.801], [-3.205, -5.665, 0.801], [-4.807, -6.798, 0.801], [-3.205, -1.133, 0.801], [-4.807, 2.266, 0.801], [-6.409, -1.133, 0.801], [-8.012, -2.266, 0.801], [-6.409, 3.399, 0.801], [-4.807, -2.266, 0.801], [-6.409, -5.665, 0.801], [0.0, 0.0, 2.403], [-1.602, -3.399, 2.403], [-3.205, -4.532, 2.403], [-1.602, 1.133, 2.403], [-6.409, -4.532, 2.403], [-4.807, 1.133, 2.403], [-6.409, 0.0, 2.403], [-8.012, -3.399, 2.403], [-3.205, 0.0, 2.403], [-4.807, -3.399, 2.403], [-8.012, -2.266, 4.006], [-6.409, 3.399, 4.006], [-1.602, -2.266, 4.006], [-3.205, -5.665, 4.006], [-4.807, -2.266, 4.006], [-6.409, -5.665, 4.006], [-4.807, 2.266, 4.006], [-6.409, -1.133, 4.006], [-4.807, -6.798, 4.006], [-3.205, -1.133, 4.006], [-6.422, -0.002, 5.621], [-8.01, -3.399, 5.616], [0.004, 0.004, 5.604], [-1.614, -3.397, 5.598], [-3.207, 0.013, 5.616], [-4.81, -3.399, 5.597], [-6.408, -4.543, 5.62], [-4.815, 1.128, 5.604], [-3.211, -4.542, 5.632], [-1.596, 1.135, 5.61], [-4.817, -2.234, 7.156], [-1.618, -2.224, 7.163], [-4.808, 2.259, 7.187], [-8.022, -2.267, 7.216], [-6.4, 3.388, 7.204], [-4.79, -6.818, 7.223], [-6.404, -5.71, 7.237], [-6.426, -1.14, 7.247], [-3.226, -1.115, 7.247], [-3.204, -5.683, 7.28], [-4.816, -3.399, 8.687], [-1.619, -3.382, 8.699], [-6.39, -4.512, 8.747], [-6.451, 0.017, 8.818], [-7.989, -3.418, 8.828], [-1.595, 1.08, 8.83], [-3.217, -4.481, 8.834], [-6.385, 4.438, 8.817], [-4.839, 1.158, 8.848], [-3.21, -0.016, 8.87], [-6.002, 2.848, 10.548], [-3.182, 1.742, 10.655], [-7.553, -1.934, 10.692], [-3.223, -8.136, 10.812], [-5.423, -0.155, 10.909], [-6.8, -4.77, 10.893], [-2.67, -1.083, 10.931], [-4.741, -2.729, 10.978], [-1.622, -3.834, 10.964], [-3.863, -5.443, 10.96], [-4.422, 2.339, 12.898], [-0.726, -1.258, 12.92], [-6.004, -2.152, 13.068], [-8.346, -3.904, 13.054], [-2.356, -5.796, 13.079], [-3.917, -0.236, 13.068], [-6.747, 0.648, 13.192], [-4.841, -7.666, 12.901], [-5.442, -4.895, 13.098], [-3.051, -2.83, 13.173], [-3.233, -7.776, 15.226], [-1.522, -3.252, 15.379], [-3.103, 2.201, 15.222], [-4.669, -2.311, 15.325], [-5.854, 3.215, 15.202], [-7.437, -1.314, 15.327], [-5.034, 0.404, 15.354], [-6.613, -4.11, 15.262], [-2.211, -0.44, 15.153], [-3.743, -4.832, 15.261], [-8.408, -3.948, 17.394], [-6.768, 0.607, 17.588], [-3.877, -0.264, 17.553], [-5.445, -4.824, 17.465], [-0.759, -1.212, 17.502], [-2.367, -5.739, 17.495], [-4.391, 2.336, 17.47], [-5.972, -2.236, 17.528], [-1.669, 1.326, 17.451], [-3.212, -3.15, 17.585]]}, "structure_relaxed_in_r2scan": {"lattice_angstrom": [[-6.409, 4.532, 0.0], [-3.205, -9.064, 0.0], [0.847, 4.833, 32.667]], "species": ["Pd", "Ti", "Ti", "Ti", "Pd", "Pd", "Pd", "Pd", "Ti", "Pd", "Pd", "Ti", "Ti", "Pd", "Pd", "Pd", "Ti", "Pd", "Ti", "Pd", "B", "P", "B", "B", "P", "P", "B", "B", "P", "P", "P", "P", "P", "P", "B", "B", "P", "B", "B", "B", "B", "P", "B", "P", "B", "P", "B", "P", "B", "P", "B", "P", "B", "P", "B", "P", "B", "P", "B", "P", "B", "P", "B", "P", "B", "P", "B", "P", "B", "P", "B", "P", "B", "P", "B", "P", "B", "P", "B", "P", "B", "P", "B", "P", "B", "P", "B", "P", "B", "P", "B", "P", "B", "P", "B", "P", "B", "P", "B", "P", "B", "P", "B", "P", "B", "P", "B", "P", "B", "P", "B", "P", "B", "P", "B", "P", "B", "P", "B", "P", "B", "B", "B", "B", "P", "B", "P", "P", "P", "P", "P", "P", "B", "B", "P", "P", "B", "B", "P", "B", "Pd", "Ti", "Pd", "Ti", "Pd", "Pd", "Pd", "Ti", "Ti", "Pd", "Pd", "Ti", "Pd", "Pd", "Ti", "Ti", "Pd", "Pd", "Ti", "Pd", "Ti", "Ti", "Ti", "Ti", "Pd", "Pd", "Pd", "Pd", "Pd", "Pd", "Pd", "Pd", "Ti", "Ti", "Ti", "Ti", "Pd", "Pd", "Pd", "Pd"], "cartesian_positions_angstrom": [[-1.449, -0.78, -13.018], [-3.929, -2.734, -13.018], [-7.208, 0.834, -13.09], [-5.461, -7.247, -12.968], [-3.073, -5.233, -12.957], [-5.077, 2.854, -13.035], [-4.367, 0.042, -13.119], [-6.754, -1.738, -13.0], [-8.809, -3.663, -12.864], [-5.926, -4.565, -12.881], [-2.248, -3.249, -10.886], [-3.215, -0.558, -10.956], [-6.418, 2.792, -10.914], [-4.269, -8.087, -10.748], [-5.22, -2.603, -10.839], [-3.718, 1.975, -10.789], [-8.028, -1.379, -10.815], [-5.899, 0.24, -10.708], [-4.724, -5.133, -10.675], [-7.59, -4.012, -10.513], [-4.839, -6.818, -8.89], [-6.464, -5.618, -8.827], [-7.962, -2.405, -8.839], [-1.63, -2.236, -8.856], [-3.183, -5.76, -8.822], [-6.357, -1.164, -8.81], [-4.866, 2.289, -8.822], [-4.761, -2.255, -8.74], [-6.45, 3.457, -8.717], [-3.206, -1.135, -8.65], [-1.6, -3.417, -7.286], [-4.831, -7.89, -7.237], [-4.83, 1.144, -7.244], [-4.79, -3.454, -7.235], [-3.182, -4.567, -7.229], [-6.416, 0.001, -7.216], [-7.992, -3.408, -7.2], [-6.402, -4.54, -7.178], [-3.223, -9.009, -7.164], [-3.215, 0.054, -7.15], [-4.8, -2.277, -5.626], [-6.416, -5.67, -5.598], [-4.82, 2.268, -5.618], [-6.405, -1.136, -5.616], [-1.61, -2.274, -5.638], [-3.194, -5.666, -5.608], [-4.808, -6.781, -5.612], [-3.205, -1.127, -5.598], [-8.007, -2.263, -5.604], [-6.421, 3.403, -5.602], [-3.205, 0.0, -4.006], [-4.807, -3.399, -4.006], [-6.409, -4.532, -4.006], [-4.807, 1.133, -4.006], [0.0, 0.0, -4.006], [-1.602, -3.399, -4.006], [-3.205, -4.532, -4.006], [-1.602, 1.133, -4.006], [-6.409, 0.0, -4.006], [-8.012, -3.399, -4.006], [-4.807, -6.798, -2.403], [-3.205, -1.133, -2.403], [-4.807, -2.266, -2.403], [-6.409, -5.665, -2.403], [-8.012, -2.266, -2.403], [-6.409, 3.399, -2.403], [-1.602, -2.266, -2.403], [-3.205, -5.665, -2.403], [-4.807, 2.266, -2.403], [-6.409, -1.133, -2.403], [-3.205, -4.532, -0.801], [-1.602, 1.133, -0.801], [-3.205, 0.0, -0.801], [-4.807, -3.399, -0.801], [-6.409, 0.0, -0.801], [-8.012, -3.399, -0.801], [0.0, 0.0, -0.801], [-1.602, -3.399, -0.801], [-6.409, -4.532, -0.801], [-4.807, 1.133, -0.801], [-1.602, -2.266, 0.801], [-3.205, -5.665, 0.801], [-4.807, -6.798, 0.801], [-3.205, -1.133, 0.801], [-4.807, 2.266, 0.801], [-6.409, -1.133, 0.801], [-8.012, -2.266, 0.801], [-6.409, 3.399, 0.801], [-4.807, -2.266, 0.801], [-6.409, -5.665, 0.801], [0.0, 0.0, 2.403], [-1.602, -3.399, 2.403], [-3.205, -4.532, 2.403], [-1.602, 1.133, 2.403], [-6.409, -4.532, 2.403], [-4.807, 1.133, 2.403], [-6.409, 0.0, 2.403], [-8.012, -3.399, 2.403], [-3.205, 0.0, 2.403], [-4.807, -3.399, 2.403], [-8.012, -2.266, 4.006], [-6.409, 3.399, 4.006], [-1.602, -2.266, 4.006], [-3.205, -5.665, 4.006], [-4.807, -2.266, 4.006], [-6.409, -5.665, 4.006], [-4.807, 2.266, 4.006], [-6.409, -1.133, 4.006], [-4.807, -6.798, 4.006], [-3.205, -1.133, 4.006], [-6.423, 0.005, 5.62], [-8.008, -3.401, 5.614], [0.003, 0.008, 5.605], [-1.614, -3.387, 5.601], [-3.208, 0.018, 5.621], [-4.805, -3.391, 5.601], [-6.403, -4.54, 5.629], [-4.816, 1.132, 5.598], [-3.209, -4.536, 5.635], [-1.595, 1.134, 5.608], [-4.816, -2.214, 7.158], [-1.62, -2.195, 7.163], [-4.816, 2.264, 7.175], [-8.015, -2.265, 7.211], [-6.395, 3.409, 7.209], [-4.784, -6.828, 7.225], [-6.4, -5.722, 7.242], [-6.427, -1.125, 7.244], [-3.231, -1.082, 7.259], [-3.2, -5.681, 7.279], [-4.817, -3.41, 8.662], [-1.626, -3.361, 8.674], [-6.369, -4.537, 8.761], [-6.48, 0.002, 8.835], [-7.952, -3.419, 8.815], [-1.585, 1.071, 8.834], [-3.218, -4.484, 8.836], [-6.367, 4.419, 8.859], [-4.876, 1.191, 8.821], [-3.245, 0.018, 8.91], [-5.935, 2.885, 10.529], [-3.153, 1.85, 10.609], [-7.472, -1.82, 10.584], [-3.177, -8.052, 10.817], [-5.32, -0.078, 10.89], [-6.764, -4.629, 10.928], [-2.664, -1.093, 10.883], [-4.749, -2.646, 10.924], [-1.57, -3.782, 10.923], [-3.813, -5.423, 10.883], [-4.376, 2.317, 12.862], [-0.738, -1.281, 12.896], [-6.032, -2.26, 13.023], [-8.434, -3.932, 13.053], [-2.311, -5.816, 13.018], [-3.893, -0.276, 13.039], [-6.732, 0.612, 13.16], [-4.887, -7.744, 12.844], [-5.4, -4.953, 13.036], [-3.075, -2.926, 13.104], [-3.283, -7.827, 15.198], [-1.526, -3.33, 15.323], [-3.129, 2.114, 15.197], [-4.657, -2.404, 15.265], [-5.888, 3.114, 15.17], [-7.445, -1.393, 15.272], [-5.014, 0.296, 15.325], [-6.578, -4.235, 15.206], [-2.213, -0.515, 15.154], [-3.716, -4.926, 15.191], [-8.443, -3.952, 17.317], [-6.79, 0.58, 17.541], [-3.875, -0.301, 17.52], [-5.396, -4.874, 17.404], [-0.767, -1.239, 17.453], [-2.352, -5.77, 17.45], [-4.372, 2.314, 17.437], [-5.932, -2.272, 17.465], [-1.684, 1.284, 17.417], [-3.2, -3.176, 17.511]]}}], "run_times": ["structure search with the learned potential PET-MAD (180 atoms): 740 s on 16 vCPUs (Intel Xeon).", "r²SCAN relaxation in our DFT code (180 atoms): 178 s on 16 vCPUs (AMD EPYC).", "r²SCAN single point in our DFT code (180 atoms): 1,052 s on 16 vCPUs (AMD EPYC)."]}